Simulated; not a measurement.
{"formula": "C17H12F3NO2", "space_group": "P-1", "property": "relaxed structure and formation energy", "method": {"name": "r²SCAN+rVV10", "program": "dft", "known_error": "On molecular and organic crystals with hydrogen in our tests, none with a Hubbard U, it put 14 formation energies 0.1 eV per atom below their measured enthalpies, and made volumes 5% too small, on average. Its competing phases and elements may have used any of our builds. Put on one zero, their energies agreed within 0.13 meV per atom in nine of ten, but about one magnetic run in fifty ended in another state."}, "notes": ["The hull is built from a list of measured and predicted phases of these elements, in the same method. Most of those were relaxed by a learned potential and then loosely by DFT, which in a few left the potential's cell as it was.", "The formation energy leaves out zero-point energy, which matters with so much hydrogen.", "The cohesive energy is relative to free atoms, and not to free molecules.", "An organic compound can lie far above the hull and still keep, since its bonds change only over high barriers.", "The groups are judged by their atoms' distances, and leave out bonds to metals.", "A label such as C1 counts that element's sites, in the structure's order.", "The formation energy is relative to graphite, H₂ molecules, O₂ molecules, N₂ molecules and F₂ molecules.", "Our list of phases has no other structure of this formula, so none was compared.", "In a crystal of molecules, the gap in r²SCAN+rVV10 was typically 35 to 45% narrower than by G₀W₀ in our tests."], "structure": {"cell": {"a": 7.836, "b": 7.848, "c": 11.62, "alpha": 108.94, "beta": 95.84, "gamma": 90.01}, "sites": [["C", "2i", 0.0049, 0.0273, 0.355], ["C", "2i", 0.1152, 0.1353, 0.699], ["C", "2i", 0.1468, 0.6952, 0.8352], ["C", "2i", 0.2181, 0.517, 0.4669], ["C", "2i", 0.2574, 0.7603, 0.0855], ["C", "2i", 0.2668, 0.5508, 0.5908], ["C", "2i", 0.2813, 0.6261, 0.4064], ["C", "2i", 0.3274, 0.2081, 0.0519], ["C", "2i", 0.3252, 0.7297, 0.874], ["C", "2i", 0.3543, 0.23, 0.8481], ["C", "2i", 0.389, 0.2315, 0.1719], ["C", "2i", 0.3792, 0.696, 0.6564], ["C", "2i", 0.395, 0.7695, 0.4708], ["C", "2i", 0.3867, 0.7561, 0.9966], ["C", "2i", 0.4371, 0.2188, 0.9669], ["C", "2i", 0.4437, 0.804, 0.5946], ["C", "2i", 0.4375, 0.732, 0.7869], ["H", "2i", 0.0638, 0.8538, 0.5975], ["H", "2i", 0.0471, 0.2602, 0.7341], ["H", "2i", 0.0686, 0.0558, 0.284], ["H", "2i", 0.1028, 0.0002, 0.4201], ["H", "2i", 0.1314, 0.404, 0.4164], ["H", "2i", 0.1988, 0.152, 0.6334], ["H", "2i", 0.1907, 0.189, 0.0244], ["H", "2i", 0.222, 0.4615, 0.6362], ["H", "2i", 0.2447, 0.5965, 0.3093], ["H", "2i", 0.2989, 0.231, 0.2365], ["H", "2i", 0.4482, 0.852, 0.4234], ["H", "2i", 0.4674, 0.0848, 0.3553], ["O", "2i", 0.2227, 0.1112, 0.8021], ["O", "2i", 0.3946, 0.3425, 0.804], ["N", "2i", 0.0025, 0.6627, 0.8031], ["F", "2i", 0.1199, 0.8564, 0.0677], ["F", "2i", 0.1971, 0.5945, 0.0739], ["F", "2i", 0.3201, 0.8389, 0.2029]], "relaxed_in": "r²SCAN+rVV10", "before_relaxation": {"source": "a measured one from the Crystallography Open Database", "space_group": "P-1", "cell": {"a": 7.992, "b": 8.305, "c": 11.875, "alpha": 107.62, "beta": 97.1, "gamma": 91.68}, "sites": [["C", "2i", 0.0069, 0.0219, 0.3476], ["C", "2i", 0.1174, 0.1256, 0.6971], ["C", "2i", 0.1581, 0.6983, 0.8319], ["C", "2i", 0.2292, 0.5229, 0.4737], ["C", "2i", 0.2761, 0.755, 0.0794], ["C", "2i", 0.2788, 0.5551, 0.5947], ["C", "2i", 0.2855, 0.6294, 0.4155], ["C", "2i", 0.3198, 0.2178, 0.0533], ["C", "2i", 0.3373, 0.7292, 0.8724], ["C", "2i", 0.3444, 0.234, 0.8524], ["C", "2i", 0.3819, 0.2391, 0.1705], ["C", "2i", 0.3861, 0.6964, 0.6592], ["C", "2i", 0.3929, 0.7683, 0.4786], ["C", "2i", 0.3995, 0.7521, 0.9925], ["C", "2i", 0.4268, 0.2257, 0.9711], ["C", "2i", 0.4427, 0.8027, 0.5994], ["C", "2i", 0.4463, 0.7296, 0.7885], ["H", "2i", 0.0497, 0.8782, 0.6182], ["H", "2i", 0.0595, 0.2295, 0.7174], ["H", "2i", 0.0607, 0.0355, 0.2828], ["H", "2i", 0.0905, 0.0044, 0.4073], ["H", "2i", 0.1571, 0.4282, 0.4314], ["H", "2i", 0.1868, 0.1282, 0.6361], ["H", "2i", 0.204, 0.1978, 0.0285], ["H", "2i", 0.2402, 0.4819, 0.6331], ["H", "2i", 0.2514, 0.6077, 0.3343], ["H", "2i", 0.3073, 0.2324, 0.2235], ["H", "2i", 0.4324, 0.84, 0.4394], ["H", "2i", 0.4853, 0.1023, 0.359], ["O", "2i", 0.2232, 0.1111, 0.8031], ["O", "2i", 0.3781, 0.3445, 0.8116], ["N", "2i", 0.0171, 0.6712, 0.7995], ["F", "2i", 0.1416, 0.8405, 0.0598], ["F", "2i", 0.2184, 0.6032, 0.0739], ["F", "2i", 0.3411, 0.8345, 0.1919]]}}, "values": {"formation_energy_eV_per_atom": -0.29, "energy_above_hull_meV_per_atom": 285, "cohesive_energy_eV_per_atom": 5.21, "band_gap_eV": 3.16, "gap_is_direct": false, "least_direct_gap_eV": 3.18, "density_g_per_cm3": 1.58, "volume_Å3_per_atom": 9.6, "magnetic_order": "none", "covalent_groups_of_non_metals_per_formula_unit": {"C17H12F3NO2": 1}, "dimensions_of_bonding": 0, "is_polar": false, "nearest_neighbours_Å": {"C–H": 1.08, "C–N": 1.16, "C–O": 1.21, "C–F": 1.34, "C–C": 1.38}, "neighbours": {"C1": "3 H at 1.09 Å and 1 C at 1.51 Å", "C2": "2 H at 1.09 Å (108° apart), 1 O at 1.46 Å and 1 C at 1.51 Å (O–C–C 108°)", "C3": "1 N at 1.16 Å and 1 C at 1.42 Å (N–C–C 178°)", "C4, C6, C7, C8, C11, C13 and C16": "1 H at 1.08 Å and 2 C at 1.38 to 1.40 Å (C–C–C 120 to 121°)", "C5": "3 F (2 at 1.34 and 1 at 1.35 Å) and 1 C at 1.51 Å", "C9, C12, C14, C15 and C17": "3 C at 1.39 to 1.51 Å", "C10": "2 O at 1.21 and 1.34 Å (124° apart) and 1 C at 1.49 Å", "H1, H2, H3, H4, H5, H6, H7, H8, H9, H10, H11 and H12": "1 C at 1.08 to 1.09 Å", "O1": "2 C at 1.34 and 1.46 Å (115° apart)", "O2": "1 C at 1.21 Å", "N": "1 C at 1.16 Å", "F1, F2 and F3": "1 C at 1.34 to 1.35 Å"}, "lowest_mixture_of_other_formulas": [{"formula": "C", "share_of_atoms": 0.471}, {"formula": "NH4HF2", "space_group": "Pmna", "share_of_atoms": 0.229, "formation_energy_eV_per_atom": -1.183, "structure_is_from": "the Materials Project"}, {"formula": "(H3O)F", "space_group": "Pnma", "share_of_atoms": 0.143, "formation_energy_eV_per_atom": -1.363, "structure_is_from": "the Materials Project"}, {"formula": "H2O", "space_group": "R-3", "share_of_atoms": 0.086, "formation_energy_eV_per_atom": -1.067, "structure_is_from": "the Materials Project"}, {"formula": "CH4", "space_group": "I-43m", "share_of_atoms": 0.071, "formation_energy_eV_per_atom": -0.258, "structure_is_from": "the Materials Project"}], "energy_above_that_mixture_meV_per_atom": 285}, "measured": ["Measured at an unlisted temperature: a = 7.992 Å, b = 8.305 Å, c = 11.875 Å, α = 107.62°, β = 97.10° and γ = 91.68° (Peng et al., Green Chemistry, 2019; COD 7234746). The relaxed volume is 9.6% smaller. In the measured cell, the relaxed fractional coordinates put every atom but H within 0.24 Å of its measured place, and every H within 0.31 Å. A measured place of H is often rough, above all where it was found with X-rays, which hardly see H and put it too near the atom that it is bonded to."], "notes_on_the_results": {"notes": ["DFT reaches this structure both by itself and after a learned potential has taken the relaxation's first steps. No distortion of lower symmetry was looked for, except any that an order of spins or orbitals brings, so the crystal may be unstable against one.", "Its volume ends 10% smaller than in the measured structure from which it began. The calculation leaves out thermal and zero-point expansion.", "The strongest bonds, judged by their lengths, form separate C₁₇H₁₂O₂NF₃ groups, and the shortest contact between those is H–H at 2.22 Å. Between atoms other than H it is C–O at 2.95 Å.", "No moments survive from a start with parallel spins.", "The band gap is indirect, from the zone-boundary point k = (0.5, 0.5, −0.5) to the zone-boundary point k = (0.5, 0, 0). The least direct gap lies at the zone-boundary point k = (0.5, 0.5, −0.5). Here k is in the reciprocal axes of the conventional cell."]}, "run_times": {"relaxation_and_ground_state": ["The learned potential PET-MAD, first guess at the structure, which DFT may not use (70 atoms): 56 s on 4 vCPUs (AMD EPYC).", "r²SCAN+rVV10 single point, 2 runs (70 atoms, spin-polarised): 8 s (12 k-points) and 32 s (18 k-points) on 16 vCPUs.", "r²SCAN+rVV10 relaxation, 5 runs (70 atoms): from 14 s (12 k-points, 2 steps) to 67 s (18 k-points, 15 steps) on 16 vCPUs, summing to 2.9 min.", "r²SCAN+rVV10 single point with band energies, 2 runs (70 atoms, 18 k-points): 18 s (bands at 96 k-points) and 49 s (bands at 30 k-points) on 16 vCPUs.", "Together these used 79 vCPU-minutes."]}}